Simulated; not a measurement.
{"title": "SiH₂(g) → SiH₂*, at two bonded surface atoms (bare Ge and bare Ge) on otherwise H-covered Ge(110)", "sort": "addition to dangling bonds", "process": "epitaxy on Ge from the vapour, or its doping, pretreatment or contamination", "equation": "SiH₂(g) → SiH₂*", "surface": "H-covered Ge(110): unreconstructed. Each dangling bond bears H, except at the reacting site. The site is two bonded surface atoms (Ge and Ge), which are bare. What it costs to uncover a site isn't counted. In the equation, * marks a group on the surface.", "molecules": ["silylene"], "series": [{"series": "addition to dangling bonds, as the crystal changes (reaction: SiH₂(g) → SiH₂*; face: (110); cover of the other sites: H; site: two bonded surface atoms)", "what_changes": "the crystal", "here": "Ge, at two bonded surface atoms (bare Ge and bare Ge)"}, {"series": "addition to dangling bonds, as the face changes (reaction: SiH₂(g) → SiH₂*; crystal: Ge; cover of the other sites: H)", "what_changes": "the face", "here": "(110), at two bonded surface atoms (bare Ge and bare Ge)"}, {"series": "addition to dangling bonds, as the reaction changes (crystal: Ge; face: (110); cover of the other sites: H; at two bonded surface atoms (bare Ge and bare Ge))", "what_changes": "the reaction", "here": "SiH₂(g) → SiH₂*"}], "method": {"slab": "The slab has 5 atomic layers, and was built at the bulk's r²SCAN+rVV10 lattice constants. Its lowest layer is held, as is the underside's ending of H. The top's reconstruction and cover were chosen, and weren't tested against others. For this record DFT relaxed all but the 24 held atoms of the slab's 82 (Ge₆₀H₂₂), in a periodic cell of 12.00 by 11.31 Å at 90° (1.36 nm²) that is 27.5 Å high.", "dft": "Plane-wave PAW DFT in our DFT code, with a cutoff of 510 eV (around which the plane waves fade out), a 2×2 mesh of k-points shifted from Γ by 0.5 and 0.5 of a step, Gaussian smearing of 0.02 eV and a dipole correction. Each gas is one molecule in a box, at the same cutoff. Structures were converged on r²SCAN+rVV10's own forces, to 0.03 eV/Å unless a doubt says otherwise, by our optimiser, in which a learned potential only chooses the next point. Each energy is then a single point with a search for lower electronic states, magnetic ones included. The values in HSE06-D3(BJ), rev-vdW-DF2 and RPBE are such single points on r²SCAN+rVV10's structures, and not those methods' own minima or saddles. RPBE has no dispersion term, so can put a state that dispersion binds, as it does a large adsorbed molecule, far too high.", "search": "Paths were searched with the potential PET-MAD (PET-MAD-S 1.6, learned from r²SCAN without spin), with D3(BJ) added. From 1 choice of reacting atoms it relaxed 80 poses with the bonds half made, tried to climb from 3 of them to saddles, and drove the bonds from 10 other starts, and found 9 paths, repeats included. One of the lowest paths was then tried in DFT. A lower path, or another reaction altogether, may exist. Any barrier between the gas and the path's start wasn't searched for in DFT.", "clusters": "A value “on a cluster” is the slab's in HSE06-D3(BJ), plus the named method's less HSE06-D3(BJ)'s on H14Ge6Si, which is cut from each structure around the reacting atoms, with H on its 10 cut bonds. A gas is its own cluster. Those runs are our DFT code's, all-electron and scalar-relativistic, with the functionals in x2c-TZVPPall with added diffuse functions, and with no counterpoise correction. CCSD(T) is on restricted Hartree–Fock orbitals, with a frozen core and frozen natural orbitals, in x2c-TZVPPall, and MP2 adds the step to x2c-QZVPPall with diffuse functions, without extrapolating. Whatever the cluster leaves out, such as most of a molecule's binding by dispersion, stays the hybrid's. As a test of the cut, the change from r²SCAN+rVV10 to HSE06-D3(BJ) in the reaction energy differs by 0.06 eV between cluster and slab, or 2% of that value.", "zero_point_terms": "They are harmonic, from the vibrations of 11 atoms at and around the reacting bonds, with all the others held. Each is for r²SCAN+rVV10's own states, and needn't suit a method whose value is between others."}, "known_errors": ["This sort of step missed our check against measurements. Against the measured activation energy of acetylene's sticking on Si(001), with zero-point terms added and the lowest of our mechanisms, r²SCAN+rVV10 was 0.50 eV too low (311% of its size). On the same structures the error was 0.48 eV (302%) in HSE06-D3(BJ), 0.41 eV (255%) in rev-vdW-DF2, 0.01 eV (6%) in RPBE. An apparent activation energy of sticking is only a rough measure of the saddle's energy from the gas.", "In 94 random steps of this kind, a second search with two to four times the tries found a path more than 0.1 eV lower, or one with no barrier, in 6, where barriers averaged 1.0 eV. Six slower ones hadn't ended, and neither search can find a mechanism that wasn't among its routes.", "On our structures, mostly of non-metals, VASP's single points repeated 133 of r²SCAN+rVV10's barriers to 0.008 eV on average (1% of their mean size), and 159 reaction energies to 0.012 eV (1%). A finer k-mesh moved such values by under 0.01 eV on average (under 1%), and by 0.17 eV at most.", "Energies are electronic ones, extrapolated to no smearing, with no zero-point, thermal or entropy terms and no spin–orbit coupling. They hold for this slab and coverage, and the slab's size wasn't varied for this case."], "doubts": ["Some of these results are doubtful; see the notes after them."], "reacting_bonds": {"site_and_mechanism": "the Si atom bridges the two sites", "bonds_to_form": ["Si83–Ge8", "Si83–Ge4"]}, "outcome": "No barrier was found along this path. DFT followed it downhill to the reacted state. It starts 0.37 eV below the reactants apart, with the gas's nearest atom 3.6 Å from one of the surface's.", "values": [{"quantity": "barrier from the path's start to its end", "definition": "No saddle was found, in r²SCAN+rVV10. The other methods didn't test that.", "eV": {"r²SCAN+rVV10": 0.0}}, {"quantity": "reaction energy", "definition": "The energy of the path's end less that of the reactants apart. It's negative where the step releases energy. The product is the minimum in which this path ends, and may not be the lowest.", "eV": {"r²SCAN+rVV10": -2.88, "CCSD(T) on a cluster": -2.68, "HSE06-D3(BJ)": -2.85, "rev-vdW-DF2": -2.28, "RPBE": -1.93, "ωB97M-V on a cluster": -2.54}, "agreement": "The slab's 3 methods with dispersion agree on the sign, and span 0.60 eV, or 21% of r²SCAN+rVV10's value. RPBE, without dispersion, has the same sign as r²SCAN+rVV10.", "zero_point_term_to_add_eV": {"r²SCAN+rVV10": 0.16}}], "states": {"about": "All of these are r²SCAN+rVV10's, unless a key names another method. An atom's number is its place in the cell, and a bonded neighbour is any atom within about 1.3 times the sum of the covalent radii, which at a saddle can be a mere contact. Energies count from the surface before the step, with any arriving gas far away. Stiff vibrations are the harmonic ones above 1300 cm⁻¹, of the atoms around the reacting bonds alone. Bader's charges are left out where their basins were doubtful, and on a slab with covalent bonds between like atoms, where their signs can mislead. Löwdin's are on another scale, and are too positive by the electrons that their orbitals miss, as their mean shows. A slab's gap and edges are those of the whole thin slab at its k-points, surface states and underside included, so they aren't the material's own. Those points omit Γ, so they can overstate even the slab's gap, and serve only to compare states. Where a molecule has no bound empty level, its LUMO is a state of its box. The dipole is the whole cell's, and is positive where its positive end is on top.", "in_order": [{"state": "the surface before the step", "is": "a minimum", "stiff_vibrations_per_cm": [2015, 2043], "bonded_neighbours_Å": {"Ge4": "Ge8 2.43, Ge7 2.43, Ge16 2.43", "Ge8": "Ge4 2.43, Ge5 2.50, Ge20 2.57"}, "loewdin_charges_e": {"Ge4": 0.18, "Ge8": -0.08, "mean of all atoms": 0.03}, "gap_eV": {"r²SCAN+rVV10": 0.98, "HSE06-D3(BJ)": 1.33}, "band_edges_from_the_vacuum_eV": {"r²SCAN+rVV10": {"highest_filled": -5.0, "lowest_empty": -4.02}, "HSE06-D3(BJ)": {"highest_filled": -5.14, "lowest_empty": -3.81}}, "dipole_e_Å": -0.06}, {"state": "the arriving gas", "is": "a molecule of SiH₂", "stiff_vibrations_per_cm": [2040, 2044], "bonded_neighbours_Å": {"Si83": "H85 1.52, H84 1.52"}, "loewdin_charges_e": {"Si83": 0.29, "mean of all atoms": 0.05}, "homo_lumo_gap_eV": {"r²SCAN+rVV10": 2.58, "HSE06-D3(BJ)": 3.01}}, {"state": "the path's start", "is": "no minimum, but the point from which DFT's free relaxation began, as the potential's search placed it", "energy_eV": -0.37, "lengths_Å": {"Si83–Ge8": 3.7, "Si83–Ge4": 4.1}}, {"state": "the path's end", "is": "a minimum", "energy_eV": -2.88, "lengths_Å": {"Si83–Ge8": 2.37, "Si83–Ge4": 2.37}, "stiff_vibrations_per_cm": [2039, 2040, 2188, 2218], "bonded_neighbours_Å": {"Ge4": "Si83 2.37, Ge16 2.42, Ge7 2.43, Ge8 2.48", "Ge8": "Si83 2.37, Ge20 2.42, Ge5 2.44, Ge4 2.48", "Si83": "H84 1.48, H85 1.48, Ge4 2.37, Ge8 2.37"}, "loewdin_charges_e": {"Ge4": -0.09, "Ge8": -0.09, "Si83": 0.41, "mean of all atoms": 0.03}, "gap_eV": {"r²SCAN+rVV10": 1.83, "HSE06-D3(BJ)": 2.2}, "dipole_e_Å": 0.04}]}, "structures": {"about": "Positions in Å of the reacting groups and the atoms that hold them, with the vacuum along +z. The slab is periodic in its plane, so two bonded atoms may be printed a cell apart. The minima and saddles are r²SCAN+rVV10's.", "the path's start": "Ge4 2.17 4.54 14.94; Ge5 5.93 4.28 15.25; Ge7 0.01 5.64 15.19; Ge8 4.05 5.84 15.76; Ge16 2.01 2.80 13.24; Ge20 3.94 6.98 13.40; Si83 2.77 4.58 18.99; H84 4.23 4.33 19.35; H85 2.71 5.90 19.73", "the path's end": "Ge4 1.99 4.23 15.13; Ge5 5.98 4.24 15.13; Ge7 0.02 5.66 15.13; Ge8 4.01 5.67 15.15; Ge16 1.99 2.73 13.24; Ge20 4.00 7.17 13.24; Si83 3.00 4.94 17.16; H84 3.91 4.11 17.98; H85 2.09 5.76 18.01"}, "notes_on_the_results": {"doubts": ["The single point of the arriving gas has a force of 0.24 eV/Å, where the run that made its structure had 0.01."]}, "run_times": ["relaxations with the learned potential PET-MAD and D3(BJ) (82 atoms): 18 s on 8 vCPUs (Intel Xeon).", "search for the step's paths with the learned potential PET-MAD and D3(BJ) (85 atoms): 445 s on 16 vCPUs (AMD EPYC).", "r²SCAN+rVV10 relaxation in our DFT code, with the learned potential PET-MAD choosing the steps (82 atoms): 131 s on 16 vCPUs (AMD EPYC).", "r²SCAN+rVV10 single point in our DFT code, with a search for lower electronic states, 3 runs (82 to 85 atoms): 143 to 351 s each on 16 vCPUs (AMD EPYC).", "r²SCAN+rVV10 relaxation of a molecule in our DFT code, with the learned potential PET-MAD choosing the steps (3 atoms): 16 s on 8 vCPUs (AMD EPYC).", "r²SCAN+rVV10 single point of a molecule in our DFT code, with a search for lower electronic states (3 atoms): 55 s on 8 vCPUs (AMD EPYC).", "r²SCAN+rVV10 search for saddles and their ends in our DFT code, with the learned potential PET-MAD choosing the steps (85 atoms): 258 s on 16 vCPUs (AMD EPYC).", "rev-vdW-DF2 single point of a molecule in our DFT code, with a search for lower electronic states (3 atoms): 14 s on 8 vCPUs (AMD EPYC).", "RPBE single point of a molecule in our DFT code, with a search for lower electronic states (3 atoms): 8 s on 8 vCPUs (AMD EPYC).", "HSE06-D3(BJ) single point of a molecule in our DFT code, with a search for lower electronic states (3 atoms): 20 s on 8 vCPUs (AMD EPYC).", "rev-vdW-DF2 single point in our DFT code, with a search for lower electronic states, 2 runs (82 to 85 atoms): 182 to 218 s each on 16 vCPUs (AMD EPYC, Intel Xeon).", "RPBE single point in our DFT code, with a search for lower electronic states, 2 runs (82 to 85 atoms): 102 to 160 s each on 16 vCPUs (Intel Xeon, Intel Xeon 6975P-C).", "HSE06-D3(BJ) single point in our DFT code, with a search for lower electronic states (82 atoms): 23 s on one H200.", "HSE06-D3(BJ) single point in our DFT code, with a search for lower electronic states (85 atoms): 763 s on 16 vCPUs (AMD EPYC).", "r²SCAN+rVV10 force constants by finite differences in our DFT code, 2 runs (82 to 85 atoms): 974 to 2,797 s each on 16 vCPUs (AMD EPYC, Intel Xeon).", "r²SCAN+rVV10 force constants by finite differences in our DFT code (3 atoms): 43 s on 8 vCPUs (AMD EPYC).", "single points of a molecule or a capped cluster in HSE06-D3(BJ), ωB97M-V, r²SCAN+rVV10, in a triple-zeta basis, in our DFT code, 3 runs (3 to 21 atoms): 4 to 70 s each on 8 vCPUs (AMD EPYC, AMD EPYC 9755).", "CCSD(T) of a molecule or a capped cluster in a triple-zeta basis, with MP2 in a quadruple-zeta one, in our DFT code, 2 runs (18 to 21 atoms): 76 to 185 s each on 32 vCPUs (AMD EPYC, AMD EPYC 9755).", "CCSD(T) of a molecule or a capped cluster in a triple-zeta basis, with MP2 in a quadruple-zeta one, in our DFT code (3 atoms): 5 s on 8 vCPUs (AMD EPYC)."]}